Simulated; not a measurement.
{"formula": "SrRuF6", "space_group": "P-1", "property": "surface energy and band edges", "of": {"face": "(0 1 -1)", "termination": "F, with F at 0.31 Å, F at 1.09 Å and SrRu at 1.42 Å beneath it as cut"}, "method": {"name": "r²SCAN on a slab, with HSE06 for the band edges that are marked so", "program": "dft", "known_error": "Magnets with a gap are untested, and on ten faces of other crystals ionisation energies were on average 0.8 eV too low in r²SCAN and 0.4 eV off in HSE06, and up to 1.7 and 1.1 too low."}, "notes": ["The slab was started in the crystal's magnetic order, and no other was tried at the face.", "The band edges are the crystal's own, and leave out the face's states in the gap.", "The moments are sizes, for each element's outermost atoms, however deep those lie. Each is within a sphere whose radius is about 0.4 of its atom's shortest bond, so a change in that bond at the face changes the value by that alone.", "The cut breaks 14.0 Sr–F (2.67 to 2.70 Å) bonds per nm², for the two new faces together.", "The slab's atoms weren't shaken in DFT, so any distortion that orders the orbitals at the face may have been missed. In our tests with a U on six faces whose ions have a choice of orbitals, shaking lowered two surface energies, by 12 and 23%.", "The slab is bare and stoichiometric. A learned potential (PET-OMat) chose its cut and starting positions, from which r²SCAN relaxed it, with its middle held. A reconstruction may have been missed.", "The remaining notes are on the crystal's structure and ground state.", "r²SCAN can choose the wrong magnetic order, or give one to a crystal that really has none."], "caution": "Some of these results are doubtful; see the notes after them.", "values": {"surface_energy_J_per_m2": 0.25, "ionisation_energy_eV": 6.91, "electron_affinity_eV": 6.2, "ionisation_energy_hse06_eV": 8.39, "electron_affinity_hse06_eV": 5.81, "gap_at_face_eV": 0.48, "filled_surface_states_above_valence_top_eV": 0.22, "tensile_surface_stress_averaged_over_directions_N_per_m": 0.8, "outer_atoms_move_out_from_slab_middle_A": {"F": -0.05}, "moment_within_spheres_of_topmost_atoms_μB": {"Ru": 1.13}, "their_moment_within_spheres_in_the_crystal_μB": {"Ru": 1.16}}, "structure": {"cell": {"a": 4.637, "b": 4.672, "c": 4.894, "alpha": 97.51, "beta": 97.85, "gamma": 98.33}, "sites": [["Sr", "1a", 0, 0, 0], ["Ru", "1h", 0.5, 0.5, 0.5], ["F", "2i", 0.1634, 0.2628, 0.573], ["F", "2i", 0.2541, 0.5612, 0.1649], ["F", "2i", 0.4369, 0.8401, 0.7456]], "relaxed_in": "r²SCAN", "starting_structure": "a calculated one, made by putting other elements into a structure from the Materials Project or the Crystallography Open Database and relaxing it with the learned potential PET-OMat", "slab": {"atoms": 80, "thickness_A": 18.0, "surface_cell": {"a": 6.31, "b": 9.27, "gamma": 77.7}}}, "ground_state": {"method": "r²SCAN", "program": "dft", "energy_above_hull_meV_per_atom": 0, "magnetic_order": "antiferromagnetic", "kind_of_order_is_decided_in_this_method": false}, "notes_on_the_results": {"notes": ["Relaxed in a learned potential, the crystal itself gains a little by distorting, which may have lowered this surface energy by up to 0.02 J/m².", "The remaining notes are on the crystal's structure and ground state.", "The crystal's relaxation began in space group R-3 with 8 atoms in the primitive cell, and didn't keep that symmetry.", "The magnetic order is undecided, since the lowest states are too close to rank with confidence.", "Without a U, the gap in r²SCAN of a compound with moments on an open d shell can be several times too narrow.", "The ground state leaves out spin–orbit coupling, which is strong on Ru, and can change or remove the moments, and with them the order and any gap."]}, "run_times": {"this_property": ["The learned potential PET-OMat, first guess at the structure, which DFT may not use (16 atoms): 9 s on 4 vCPUs (Intel Xeon).", "The learned potential PET-OMat, screening and relaxations of candidate slabs, 4 runs: from 2.9 min (at most 96 atoms, 1 face) to 9.2 min (at most 96 atoms, 16 faces) on 16 vCPUs (AMD EPYC), summing to 23 min.", "r²SCAN relaxation in a fixed cell, 6 runs (spin-polarised, cell with vacuum): from 80 s (48 atoms, 12 k-points, 8 steps) to 3.3 min (80 atoms, 10 k-points, 6 steps) on 16 vCPUs (AMD EPYC), summing to 16 min.", "r²SCAN single point, 12 runs (spin-polarised): from 16 s (16 atoms, 180 k-points) to 3.1 min (80 atoms, 20 k-points, cell with vacuum) on 16 vCPUs (AMD EPYC), summing to 17 min.", "r²SCAN single point with band energies, 5 runs (spin-polarised): from 10 s (16 atoms, 50 k-points, bands at 1 k-point) to 4.3 min (80 atoms, 18 k-points, bands at 22 k-points, cell with vacuum) on 16 vCPUs (AMD EPYC), summing to 13 min.", "HSE06 single point with band energies (16 atoms, 50 k-points, bands at 2 k-points, spin-polarised): 51 s on 16 vCPUs (AMD EPYC).", "HSE06 single point, 3 runs (48 atoms, spin-polarised, cell with vacuum): from 5.2 min (6 k-points) to 6.8 min (8 k-points) on 16 vCPUs (AMD EPYC), summing to 18 min.", "Together these used 23 vCPU-hours.", "These runs were for 3 cuts of its faces together."]}}